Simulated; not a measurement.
{"formula": "KMgBO3", "space_group": "P2_13", "property": "piezoelectric response", "method": {"name": "r²SCAN, from the Berry phases and stresses of strained cells, the Born charges and the vibrations at Γ, at 0 K", "program": "dft", "known_error": "In our tests of r²SCAN on three crystals like wurtzite, d₃₃ was 2 to 20% from the measured one, and a soft crystal's coefficients, or those whose electrons' and atoms' parts largely cancel, can be much further off."}, "notes": ["The coefficients are the independent ones of one domain, in Voigt's notation, with x along a and y in the plane of a and b. e is for a held strain, and d for a free crystal. Both change sign in the inverted crystal.", "The remaining notes are on the crystal's structure and ground state.", "The gap in r²SCAN is typically 20 to 30% too narrow, by our tests."], "structure": {"cell": {"a": 6.813}, "sites": [["K", "4a", 0.1152, 0.1152, 0.1152], ["Mg", "4a", 0.3939, 0.3939, 0.3939], ["B", "4a", 0.8444, 0.8444, 0.8444], ["O", "12b", 0.0047, 0.3345, 0.7891]], "relaxed_in": "r²SCAN", "starting_structure": "a measured one from the Crystallography Open Database"}, "values": {"largest_longitudinal_e_C_per_m2": 0.1, "largest_longitudinal_d_pC_per_N": 1.7, "largest_shear_d_pC_per_N": 3.0, "size_of_hydrostatic_d_pC_per_N": 0.0, "largest_longitudinal_g_mV_m_per_N": 32.9, "largest_thickness_coupling_k2_percent": 0.2, "largest_shear_thickness_coupling_k2_percent": 0.5, "largest_clamped_film_e31f_C_per_m2": 0.1, "largest_harvesting_figure_GPa": 0.18, "e_C_per_m2": {"e14": 0.09}, "d_pC_per_N": {"d14": 3.0}, "elastic_constants_GPa": {"C11": 91.9, "C12": 47.3, "C44": 28.9}}, "ground_state": {"method": "r²SCAN", "program": "dft", "energy_above_hull_meV_per_atom": 1, "magnetic_order": "none"}, "notes_on_the_results": {"notes": ["The longitudinal e is largest in size along [111], at +0.10 C/m². Of that, −0.07 comes from the electrons with the atoms held, and +0.17 from the atoms' shifts, to which the vibration at 151 cm⁻¹ (71% K and 18% O, by kinetic energy) gives +0.15.", "A plate's most nearly longitudinal thickness vibration has a coupling k² of up to 0.2%, with the plate's normal along [111]. Along it, the static permittivity with the cell held is 5.9, and the stiffness against stretching is 101 GPa. A shear thickness vibration's k² is up to 0.5%, with the normal along (x, y, z) = (0.71, 0.00, 0.71). Its motion is along (x, y, z) = (0.00, 1.00, 0.00), with an e of 0.09 C/m² in size and a stiffness at zero field of 28.9 GPa. The static permittivity along that normal is 5.9.", "In a film that its substrate holds in the plane, the transverse coefficient e₃₁,f, which is the charge on its faces for a stretch in the plane, is up to 0.10 C/m² in size, with the film's normal along (x, y, z) = (0.50, 0.50, 0.71). With that normal, e₃₁,f is −0.10 C/m² for a stretch along (x, y, z) = (0.71, −0.71, 0.00), against −0.07 for one across that. Of the −0.10, +0.07 comes from the electrons with the atoms held, and −0.17 from the atoms' shifts, to which the vibration at 151 cm⁻¹ (71% K and 18% O, by kinetic energy) gives −0.14. The harvesting figure e₃₁,f²/ε is up to 0.18 GPa, with the normal along (x, y, z) = (0.50, 0.50, 0.70), where the film's relative permittivity is 5.9.", "In size, the largest longitudinal d is 1.7 pC/N, along [111]. The largest voltage coefficient g of a plate with electrodes on its faces, which is d over the free crystal's permittivity, both along its normal, is 32.9 mV m/N, along [111]. The largest shear coefficient of any cut is 3.0 pC/N in size, with the field along [001], and the shear in the plane normal to the field. The crystal isn't polar, so an equal pressure on all sides gives no polarisation."]}, "run_times": {"this_property": ["r²SCAN DFPT Γ-point phonons, permittivity and Born charges with their ground state (24 atoms, 32 k-points, further k-points of its own for the field's response): 35 s on 16 vCPUs (AMD EPYC).", "r²SCAN single point with Berry-phase polarisation, 3 runs (24 atoms, 4×4×4 k-mesh): 40 to 80 s each on 4 vCPUs (Intel Xeon), summing to 3.3 min.", "Together these used 23 vCPU-minutes."]}}